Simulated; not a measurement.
{"formula": "CsRb3Np2Te6", "space_group": "C2/m", "property": "magnetic ground state among collinear orders", "method": {"name": "r²SCAN+rVV10", "program": "dft", "known_error": "On compounds of Ce, Yb and the actinides in our tests, it told rightly whether a magnet has a net moment or is an antiferromagnet in 29 of 41, and gave moments to 30 of 43 that have no magnetic order."}, "notes": ["The moments are spins alone, and a site's is that within a sphere whose radius is about 0.4 of its atom's shortest bond.", "A label such as Te1 counts that element's sites, in the structure's order.", "The values with spin–orbit coupling rest on a further run, with no atom moved and the spins started along c. All the others leave it out. A small change in an actinide's spin doesn't show that the coupling matters little.", "A partly filled 5f shell has several states in r²SCAN, and a calculation can end in one that is up to 0.1 eV per atom above the lowest, with another gap and another ranking of the magnetic orders. In our tests, r²SCAN's volumes for metals with moments on uranium, plutonium or americium ran from 6% too small to 15% too large.", "The moments on neptunium are the spins alone, without the orbital moment, which opposes the spin and is usually as large or larger. The real moments on neptunium, and their order, may be quite different, and in many such metals they vanish.", "DFT can miss strong correlation in the 5f bands of neptunium, so the real states at the Fermi level may be quite different.", "r²SCAN+rVV10 can give a metal moments that are too large, or that the real one lacks, and can choose the wrong order."], "caution": "Some of these results are doubtful; see the notes after them.", "structure": {"cell": {"a": 21.613, "b": 4.652, "c": 10.306, "beta": 105.91}, "sites": [["Cs", "2a", 0, 0, 0], ["Rb", "2c", 0, 0, 0.5], ["Rb", "4i", 0.3469, 0, 0.1616], ["Np", "4i", 0.3261, 0, 0.6582], ["Te", "4i", 0.1797, 0, 0.1439], ["Te", "4i", 0.1771, 0, 0.5544], ["Te", "4i", 0.467, 0, 0.7194]], "relaxed_in": "r²SCAN+rVV10", "starting_structure": "a calculated one from the Alexandria database"}, "values": {"magnetic_order": "antiferromagnetic", "kind_of_order_is_decided_in_this_method": false, "net_moment_μB_per_formula_unit": 0.0, "site_moments_μB": {"Np": [3.44, -3.44], "Te1": [0.11, -0.11], "Te2": [0.18, -0.18], "Te3": [0.17, -0.17]}, "with_spin_orbit": {"sizes_of_spin_moments_μB": {"Np": 3.26, "Te": 0.13}}, "without_it_on_the_same_k_points": {"sizes_of_spin_moments_μB": {"Np": 3.44, "Te": 0.15}}, "list_of_orders": [{"order": "the ground state's order (spins opposed in none of the Np–Np pairs at 4.59 Å, all at 8.79 Å and all at 8.86 Å)", "energy_meV_per_magnetic_atom": -1.6}, {"order": "spins opposed in none of the Np–Np pairs at 4.59 Å, all at 8.79 Å and none at 8.86 Å", "energy_meV_per_magnetic_atom": -0.5}, {"order": "spins opposed in none of the Np–Np pairs at 4.59 Å, none at 8.79 Å and all at 8.86 Å", "energy_meV_per_magnetic_atom": -0.1}, {"order": "parallel spins", "energy_meV_per_magnetic_atom": 0}, {"order": "spins opposed in all of the Np–Np pairs at 4.59 Å, none at 8.79 Å and none at 8.86 Å", "energy_meV_per_magnetic_atom": 130}]}, "ground_state": {"method": "r²SCAN+rVV10", "program": "dft", "energy_above_hull_meV_per_atom": 93}, "notes_on_the_results": {"notes": ["By their coarse meshes of k-points, the list's energies can be several meV off.", "The magnetic order is undecided, since the lowest states are too close to rank with confidence. One of them has a net moment of 6.0 μB per formula unit, and the values are for another. Spins are parallel out to 8.02 Å, and opposed in all of the Np–Np pairs at 8.78 Å and in all at 8.86 Å. The spins form (001) layers 3.1 to 6.8 Å apart, two up and two down.", "This is the lowest state found from ten collinear starts. The list's distances and energies, per Np, are from rougher runs with fewer k-points, on the structure relaxed from parallel spins. With the two compared states relaxed and with the full k-points, this state lies 0.8 meV per Np below parallel spins. The list leaves out further states, from +11.8 up.", "The ground state's bands, in r²SCAN+rVV10, touch or overlap only slightly, and that functional can close a real gap."]}}